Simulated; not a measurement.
{"title": "Diffusion of Au through RuAl, by Ru vacancies", "series": ["Au in intermetallic compounds, on a host atom's site", "Guests in RuAl, on the Ru site"], "method": "Plane-wave PAW DFT in our DFT code, in a neutral periodic cell of the ideal crystal, of fixed size, at 0 K, with no zero-point energy or spin–orbit coupling. The learned potential PET-MAD-S 1.6 proposed starting structures, and gives none of the values. r²SCAN relaxed them with quicker settings: a 2×2×2 k-mesh, a smearing of 0.2 eV, coarser grids, larger cores for a host's late metals, and plane waves that fade out around 390 eV. r²SCAN's energies are single points at those structures, on a 5×5×5 mesh (interpolated from a coarser one) with that cutoff at 450 eV and a search for lower electronic and magnetic states, and are extrapolated from a smearing of 0.1 eV to none. PBEsol, RPBE and optB86b-vdW gave single points on the coarse mesh, with spin only where r²SCAN has moments and with those structures stretched to each one's own lattice, and take r²SCAN's correction for the mesh.", "search": "The potential found 8 forms and tried 21 paths between them. r²SCAN then made 9 relaxations, screened the saddles that could matter by single points, and made 2 climbing-image elastic bands, from bent starts. No saddle's vibrations were calculated. The search allows one vacancy, within 5.4 Å of the guest, and at most one host atom on a wrong site, so it leaves out clusters of vacancies. This is diffusion through the perfect lattice, while in a real film grain boundaries are often much faster.", "definitions": "The migration barrier is the highest saddle of the lowest path found on which the guest can travel without end, over the defect's lowest form. The pair has to travel as a whole, so the vacancy must also get round the guest, or leave it and come back. A binding energy is positive where the two attract. The activation energies are the highest saddle over the lone guest on its site, with and without the cost of making the vacancy, and hold at low temperature while few guests are paired. But where a vacancy costs less than the binding energy, most guests on these sites are paired in equilibrium, so the one with equilibrium vacancies counts from the pair, and equals the migration barrier. Clusters aren't allowed for. A guest that prefers another sort of site has to pay that difference too. A removed host atom goes to a reservoir at either of two limits. Each is where the host meets that pure element (hexagonal close-packed Ru; face-centred cubic Al) or, if that comes first, where the other element's vacancies cost nothing. Each method has its own limits, which are named as in r²SCAN. These are outer bounds, which ignore antisites, the host's other compounds and any that the guest would form. A relaxation volume is by how much the defect would swell a free crystal, and directions are on the conventional cell's three axes.", "known_errors": "Against measurements, the main method's activation energies with equilibrium vacancies, taken at a pure element's chemical potential or midway between the two and not at these records' narrower limits, were 51% off on average (2.25 eV, and at worst 101% too high, for Mo in MoSi₂) for 10 cases in TiC, ZrC, NbC, NiAl, MoSi₂, TiSi₂, CoSi₂ and TiN, and 9 were too high. That misses our mark for the values. The other functionals erred alike. The cell's size and the search's limits explain a part. The rest, which wasn't tested, is probably that real samples are off stoichiometry, and diffuse by clusters of defects or along boundaries. So diffusion in a real film may be many decades faster. The barrier wasn't checked apart from the other terms. In tests, a final mesh 1.6 times as dense moved 9 barriers by 0.01 eV on average (0.4% of their size, and 0.03 eV at most), and 21 vacancies' formation energies by 0.03 eV on average (1.4% of their size, and 0.13 eV at most). Cells of twice the size moved 14 barriers by 0.09 eV on average (3.0% of their size, and 0.39 eV at most), and 12 vacancies' formation energies by 0.07 eV on average (2.3% of their size, and 0.29 eV at most). VASP in our DFT code's place moved 7 barriers by 0.01 eV on average (0.3% of their size, and 0.02 eV at most), and 4 vacancies' formation energies by 0.01 eV on average (0.3% of their size, and 0.02 eV at most). The search can miss a lower path or form. Of 53 routes that a test searched again, twice as hard and with other potentials, 4 ended with a saddle or a resting form over 0.1 eV lower, and 2 with one that much higher, by up to 23% of the barrier. Binding energies are less sure in proportion. The denser mesh moved 7 of them by 0.03 eV on average (9% of their size, and 0.06 eV at most), and the larger cells moved 10 by 0.04 eV (10%, and 0.14 eV at most).", "doubts": ["Some of these results are doubtful; see the notes after them."], "host": {"name": "RuAl", "structure": "CsCl type", "space_group": "Pm-3m (221)", "r²SCAN lattice constants, Å": [2.983, 2.983, 2.983], "r²SCAN bulk modulus, GPa": 220, "supercell": "108 sites, at least 12.66 Å from their images", "formation energy, eV per atom": {"r²SCAN": -0.71, "PBEsol": -0.63, "RPBE": -0.63, "optB86b-vdW": -0.63}, "r²SCAN mean Bader charges, e": {"Ru": -2.12, "Al": 2.12}, "r²SCAN chemical potentials, in eV from the pure elements'": {"Ru-rich": {"Ru": 0.0, "Al": -1.42}, "Al-rich": {"Ru": -1.42, "Al": 0.0}}}, "values": {"migration barrier, eV": {"r²SCAN": 2.38, "PBEsol": 2.55, "RPBE": 2.27, "optB86b-vdW": 2.36}, "vacancy's formation energy, eV": {"against pure Ru": {"r²SCAN": 1.78, "PBEsol": 1.76, "RPBE": 1.62, "optB86b-vdW": 1.69}, "Ru-rich": {"r²SCAN": 1.78, "PBEsol": 1.76, "RPBE": 1.62, "optB86b-vdW": 1.69}, "Al-rich": {"r²SCAN": 0.35, "PBEsol": 0.51, "RPBE": 0.35, "optB86b-vdW": 0.44}}, "activation energy with equilibrium vacancies, eV": {"Ru-rich": {"r²SCAN": 3.95, "PBEsol": 4.13, "RPBE": 3.69, "optB86b-vdW": 3.87}, "Al-rich": {"r²SCAN": 2.52, "PBEsol": 2.87, "RPBE": 2.43, "optB86b-vdW": 2.61}}, "binding energy of the lowest pair, eV": {"r²SCAN": 0.21, "PBEsol": 0.19, "RPBE": 0.2, "optB86b-vdW": 0.18}, "activation energy at a fixed concentration of vacancies, eV": {"r²SCAN": 2.17, "PBEsol": 2.36, "RPBE": 2.08, "optB86b-vdW": 2.17}, "r²SCAN binding energy of a pair 5.17 Å apart, partly with the quicker settings, eV": 0.09, "the path's highest hop that moves the guest": {"in which": "the guest moves 2.98 Å", "its top over the lowest pair, eV": {"r²SCAN": 1.95, "PBEsol": 2.11, "RPBE": 1.79, "optB86b-vdW": 1.92}}, "directions": "That barrier is for travel in all three dimensions.", "agreement": "r²SCAN, PBEsol, RPBE and optB86b-vdW put the migration barrier from 2.27 to 2.55 eV, a spread of 12% of r²SCAN's value."}, "rates": {"about": "Each is log₁₀ of a rate in s⁻¹, as ν exp(−E/kT) with that functional's energy. ν is 3.5 THz, the frequency in a sine-shaped well of the limiting hop's r²SCAN height, length and mass. That leaves out the entropy and the number of equivalent hops, which can add two or more decades, and an error of 0.1 eV is 0.75 decades at 400 °C.", "one pair's passages over the highest saddle": {"100 °C": {"r²SCAN": -19.6, "PBEsol": -21.9, "RPBE": -18.2, "optB86b-vdW": -19.3}, "400 °C": {"r²SCAN": -5.3, "PBEsol": -6.5, "RPBE": -4.5, "optB86b-vdW": -5.1}, "800 °C": {"r²SCAN": 1.4, "PBEsol": 0.6, "RPBE": 1.9, "optB86b-vdW": 1.5}}}, "the lowest form, in r²SCAN": {"form": "The guest is on a site of Ru, 0.0 Å from its centre. Empty site: Ru (3.0 Å from the guest).", "guest's nearest atoms' distances, Å": {"Al": [2.68, 2.68, 2.68, 2.68, 2.69, 2.69, 2.69, 2.69], "Ru": [2.92, 2.92, 2.92, 2.92, 2.98]}, "guest's Bader charge, e": -1.81, "guest's Bader volume, Å³": 23.9, "guest's moment, μB": 0.0, "relaxation volume, Å³": 2.0, "atoms around the guest (x y z from it, Å)": "Al 1.55 -1.55 1.54; Al 1.55 1.55 1.54; Al -1.55 -1.55 1.53; Al -1.55 1.55 1.54; Al -1.55 -1.55 -1.56; Al 1.55 -1.55 -1.56; Al 1.55 1.55 -1.56; Al -1.55 1.55 -1.56; Ru 0.00 -2.92 0.01; Ru 2.92 0.00 0.01; Ru 0.00 2.92 0.01; Ru -2.92 0.00 0.01; Ru 0.00 0.00 -2.98"}, "the highest saddle, in r²SCAN": {"on a hop in which": "an atom of Ru moves 2.96 Å", "that atom's nearest atoms' distances, Å": {"Al": [2.38, 2.38, 2.39, 2.39]}, "guest's nearest atoms' distances, Å": {"Al": [2.66, 2.66, 2.66, 2.66, 2.71, 2.71, 2.72, 2.72], "Ru": [2.89, 2.93, 2.98, 2.98, 2.98, 3.3]}, "guest's Bader charge, e": -1.73, "guest's Bader volume, Å³": 23.1, "guest's moment, μB": 0.0, "relaxation volume, Å³": 5.6, "atoms around the guest (x y z from it, Å)": "Al 1.53 -1.73 1.32; Al 1.53 1.73 1.32; Al -1.55 -1.55 1.51; Al -1.55 1.55 1.51; Al 1.53 1.57 -1.59; Al 1.53 -1.57 -1.59; Al -1.59 1.54 -1.59; Al -1.59 -1.54 -1.59; Ru 2.89 0.00 0.00; Ru -2.93 0.00 -0.01; Ru -0.06 2.97 -0.07; Ru -0.06 -2.98 -0.07; Ru -0.01 0.00 -2.98; Ru 1.45 0.00 2.97"}, "path": {"about": "Energies here are r²SCAN's with the quicker settings, over form A, which is the lowest with the final ones. These hops can be repeated without end, and each round advances the guest by 1.72 Å along [1 1 -1] on average.", "forms": {"A": {"energy, eV": 0.0, "form": "The guest is on a site of Ru, 0.0 Å from its centre. Empty site: Ru (3.0 Å from the guest)."}, "B": {"energy, eV": 0.2, "form": "The guest is on a site of Ru, 0.0 Å from its centre. Empty site: Ru (4.2 Å from the guest)."}}, "hops": [{"from": "A", "to": "B", "in which": "an atom of Ru moves 2.96 Å", "top, eV": 2.28}, {"from": "B", "to": "A", "in which": "an atom of Ru moves 2.96 Å", "top, eV": 2.28}, {"from": "A", "to": "A", "in which": "the guest moves 2.98 Å", "top, eV": 1.97}]}, "notes_on_the_results": {"doubts": ["A host atom's hop limits the path, and atoms can take wrong sites well under its top. Cycles with two host atoms on wrong sites weren't tried, so the barrier is an upper bound."]}, "run_times": ["r²SCAN relaxation of the perfect supercell, in our DFT code (108 atoms): 33 s on 16 vCPUs (AMD EPYC).", "r²SCAN single points at the full cutoff, on the fine mesh with a search for lower electronic states, and on the coarse mesh, in our DFT code, 6 runs (107 to 108 atoms): 848 to 1,538 s each on 16 vCPUs (AMD EPYC).", "single points in PBEsol, RPBE, optB86b-vdW, in our DFT code, 4 runs (107 to 108 atoms): 70 to 410 s each on 8 vCPUs (AMD EPYC, Intel Xeon).", "relaxations of a reference crystal or molecule in each functional, in our DFT code, 8 runs (2 to 4 atoms): 5 to 23 s each on 8 vCPUs (AMD EPYC).", "a search for forms and paths with the learned potential PET-MAD-S 1.6, which only proposes structures (107 atoms): 392 s on 8 vCPUs (AMD EPYC).", "a stretch of the search for the lowest path, which is many r²SCAN relaxations and elastic bands, in our DFT code (107 atoms): 656 s on 16 vCPUs (AMD EPYC).", "a search for single sites' forms with the learned potential PET-MAD-S 1.6, which only proposes structures, 2 runs (107 to 108 atoms): 66 to 161 s each on 4 vCPUs (AMD EPYC).", "r²SCAN relaxations of one site, in our DFT code, 2 runs (107 to 108 atoms): 49 to 70 s each on 8 vCPUs (AMD EPYC, Intel Xeon)."]}